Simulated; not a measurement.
{"formula": "La6Ru2N", "space_group": "P2_1/c", "property": "orbital make-up of the electronic states", "method": {"name": "r²SCAN, with Löwdin's projections of the states", "program": "our DFT code", "known_error": "In our tests on 61 crystals, our DFT code and VASP agreed within 0.05 eV on a centre and 1 point on a share nine times in ten, but another choice of orbitals often changes a share by 10 to 60% of itself, and typically moves a centre by 0.1 eV, or by 0.3 for an early metal's d and 0.7 for a metal's p."}, "notes": ["Our DFT code projects the states on free atoms' orbitals, made orthogonal by Löwdin's method, and our own script averages over energy, so counts and shares are approximate.", "A shell's centre is the mean energy of the middle 80% of its filled states, over all its element's atoms, and its marks are the means around their 10% and 90% points. Its count includes its share of the bonds, so a formally empty shell has one too.", "What a shell has below the lowest energy that is counted, as in the 2s bands of N, O and F, is left out, so its count can be short.", "Energies are from the Fermi level, and states are counted down to −12 eV. A shell may have gaps between its marks, so its centre is a mean and needn't be a level. Weight in a distant band can pull a mark far out, and the centre too.", "Densities of states are of both spins, and are converged to about 5%, except beside narrow peaks and in dips. Those at the Fermi level are averaged over about 0.1 eV, so beside a steep edge they take in its tail.", "The rest of the states lies in shells that aren't named, such as most elements' outer s, or in no orbital, as between the atoms. Most metals' empty p shells aren't projected on, so their neighbours' counts and shares take in part of that weight.", "The d shell of La is wide enough to take in part of the neighbours' states, so its weight in the filled states and at the Fermi level can be too high.", "The f shell of La is empty in the free atom, so its count is mixed in from other states, and its weight in the filled states and at the Fermi level depends much on the projection."], "values": {"filled_shells": {"La 5d": {"electrons_per_atom": 2.0, "centre_eV": -1.74, "lower_mark_eV": -3.2, "upper_mark_eV": -0.3}, "La 4f": {"electrons_per_atom": 0.2, "centre_eV": -1.73, "lower_mark_eV": -3.1, "upper_mark_eV": -0.3}, "Ru 4d": {"electrons_per_atom": 7.4, "centre_eV": -2.03, "lower_mark_eV": -2.6, "upper_mark_eV": -1.3}, "N 2p": {"electrons_per_atom": 3.9, "centre_eV": -3.16, "lower_mark_eV": -3.5, "upper_mark_eV": -1.8}}, "states_at_the_fermi_level_per_eV_per_atom": 0.76, "mean_states_per_eV_per_atom_in_ranges_from_the_fermi_level": {"−1.5 to 0 eV": 0.7, "−0.3 to 0 eV": 0.75, "0 to 0.3 eV": 0.93, "0 to 1.5 eV": 1.06}, "shares_at_the_fermi_level_percent": {"La 5d": 65, "Ru 4d": 12, "La 4f": 6, "N 2p": 1, "the rest": 16}, "states_at_the_fermi_level_per_eV_per_atom_of_its_element": {"La 5d": 0.74, "La 4f": 0.069, "Ru 4d": 0.39, "N 2p": 0.092}}, "structure": {"cell": {"a": 6.841, "b": 7.256, "c": 12.008, "beta": 124.03}, "sites": [["La", "4e", 0.0992, 0.1893, 0.4335], ["La", "4e", 0.2551, 0.6644, 0.4402], ["La", "4e", 0.3595, 0.0717, 0.2433], ["Ru", "4e", 0.2294, 0.1039, 0.7578], ["N", "2a", 0, 0, 0]], "relaxed_in": "r²SCAN", "starting_structure": "a calculated one from the Alexandria database"}, "ground_state": {"method": "r²SCAN", "program": "our DFT code", "energy_above_hull_meV_per_atom": 25, "magnetic_order": "none"}, "notes_on_the_results": {"notes": ["Within 1.5 eV of the Fermi level the density of states, per eV and atom and averaged over about 0.1 eV, is highest (1.55) at the lower end of that range. Within 1.5 eV of the Fermi level it is lowest (0.13) at −1.15 eV."]}, "run_times": {"this_property": ["Our DFT code, r²SCAN single point with density of states (18 atoms, 100 k-points, 630-point k-mesh for the density of states): 98 s on 16 vCPUs (AMD EPYC)."]}}